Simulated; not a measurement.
{"formula": "Rb2CuCl2F2", "space_group": "I4/mmm", "property": "relaxed structure and formation energy", "method": {"name": "r²SCAN+U (U = 3 eV on Cu)", "program": "dft", "known_error": "On oxides, oxysalts and halides of mono- and divalent Cu in our tests, each left out of the fit of its elements' energies, it missed measured formation enthalpies by 0.02 eV per atom on average. Its competing phases and elements may have used any of our builds. Put on one zero, their energies agreed within 0.13 meV per atom in nine of ten, but about one magnetic run in fifty ended in another state."}, "notes": ["A learned potential took the relaxation's first steps, and DFT finished it. No distortion of lower symmetry was looked for, except any that an order of spins or orbitals brings, so the crystal may be unstable against one.", "The hull is built from a list of measured and predicted phases of these elements, in the same method. Most of those were relaxed by a learned potential and then loosely by DFT, which in a few left the potential's cell as it was.", "The energies of the metals with a U, and of O₂, F₂ and Cl₂, each have a shift that is fitted to measured formation enthalpies.", "The formation energy is relative to bcc Rb, Cu's fitted energy, Cl₂'s fitted energy and F₂'s fitted energy.", "Its gap is called direct or indirect in the zone of the magnetic cell, which is twice as large as the crystal's primitive cell and folds its bands.", "In our tests on five chlorides and bromides, the gap in r²SCAN with a U was up to 1.5 eV too narrow. We have tested no fluoride, whose gap may be several eV too narrow.", "r²SCAN+U can choose the wrong magnetic order, or give one to a crystal that really has none."], "caution": "Some of these results are doubtful; see the notes after them.", "structure": {"cell": {"a": 4.486, "c": 14.989}, "sites": [["Rb", "4e", 0, 0, 0.3788], ["Cu", "2a", 0, 0, 0], ["Cl", "4e", 0, 0, 0.1511], ["F", "4c", 0, 0.5, 0]], "relaxed_in": "r²SCAN+U (U = 3 eV on Cu)", "before_relaxation": {"source": "a calculated one from the Alexandria database", "space_group": "I4/mmm", "cell": {"a": 4.532, "c": 15.32}, "sites": [["Rb", "4e", 0, 0, 0.3768], ["Cu", "2a", 0, 0, 0], ["Cl", "4e", 0, 0, 0.1498], ["F", "4c", 0, 0.5, 0]]}}, "values": {"formation_energy_eV_per_atom": -2.054, "energy_above_hull_meV_per_atom": 54, "band_gap_eV": 1.75, "gap_is_direct": false, "least_direct_gap_eV": 1.78, "density_g_per_cm3": 3.78, "volume_Å3_per_atom": 21.55, "magnetic_order": "antiferromagnetic", "kind_of_order_is_decided_in_this_method": true, "net_moment_μB_per_formula_unit": 0.0, "dimensions_of_bonding": 3, "is_polar": false, "nearest_neighbours_Å": {"Cu–F": 2.24, "Cu–Cl": 2.27, "Rb–F": 2.89}, "neighbours": {"Rb": "4 F at 2.89 Å and 5 Cl (4 at 3.20 and 1 at 3.41 Å)", "Cu": "4 F at 2.24 Å and 2 Cl at 2.27 Å [CuF₄Cl₂ octahedron]", "Cl": "1 Cu at 2.27 Å and 5 Rb (4 at 3.20 and 1 at 3.41 Å)", "F": "2 Cu at 2.24 Å (180° apart) and 4 Rb at 2.89 Å"}, "shortest_distances_of_other_pairs_Å": {"Rb–Rb": 3.63, "Rb–Cu": 3.66}, "lowest_mixture_of_other_formulas": [{"formula": "RbCuF3", "space_group": "I4/mcm", "share_of_atoms": 0.476, "formation_energy_eV_per_atom": -2.406, "structure_is_from": "the Materials Project"}, {"formula": "Rb2CuCl4", "space_group": "Cmce", "share_of_atoms": 0.333, "formation_energy_eV_per_atom": -1.622, "structure_is_from": "the Materials Project"}, {"formula": "RbCl", "space_group": "Fm-3m", "share_of_atoms": 0.191, "formation_energy_eV_per_atom": -2.213, "structure_is_from": "the Materials Project"}], "energy_above_that_mixture_meV_per_atom": 54}, "notes_on_the_results": {"notes": ["Through its 2 Cl and 4 F, Cu shares corners with 4 Cu (Cu–F–Cu 180°). That count leaves out Rb.", "Another structure of this formula, one from the Materials Project in space group I4/mmm too but with its atoms arranged differently, lies 49 meV per atom above the crystal.", "Occupations of the d shells' natural orbitals, out of 1 for each spin, with U = 3 eV on Cu: Cu, majority 1.00 × 3, 0.99 × 2 and minority 1.00 × 4, 0.31.", "The electrons with a U may settle in several states, and this is the lowest that a search found in this cell."]}, "run_times": {"relaxation_and_ground_state": ["The learned potential PET-MAD, first guess at the structure, which DFT may not use (7 atoms): 7 s on 4 vCPUs (AMD EPYC).", "r²SCAN+U single point, 13 runs: from 4 s (7 atoms, 36 k-points, light settings) to 17 s (14 atoms, 3×3×3 k-mesh, spin-polarised, light settings) on 4 vCPUs (Intel Xeon), summing to 2.8 min.", "r²SCAN+U single point (14 atoms, 144 k-points, spin-polarised): 16 s on 16 vCPUs (Intel Xeon).", "r²SCAN+U search for the lowest filling of the orbitals, 2 runs (spin-polarised, light settings): 12 s (7 atoms, 25 k-points) and 24 s (14 atoms, 15 k-points) on 4 vCPUs (Intel Xeon).", "r²SCAN+U relaxation (7 atoms, 75 k-points, spin-polarised, 5 steps): 21 s on 4 vCPUs (Intel Xeon).", "r²SCAN+U single point with band energies, 2 runs (14 atoms, 144 k-points, spin-polarised): 7 s (bands at 19 k-points) and 39 s (bands at 64 k-points) on 16 vCPUs.", "Together these used 32 vCPU-minutes."]}}